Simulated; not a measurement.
{"formula": "O", "space_group": "P4_2/mnm", "property": "relaxed structure and formation energy", "method": {"name": "r²SCAN+rVV10", "program": "dft", "known_error": "On crystals of molecules or chains in our tests, it missed measured formation enthalpies by 0.07 eV per atom and volumes by 3% on average. Its competing phases and elements may have used any of our builds. Put on one zero, their energies agreed within 0.13 meV per atom in nine of ten, but about one magnetic run in fifty ended in another state."}, "notes": ["DFT took every step of the relaxation. No distortion of lower symmetry was looked for, except any that an order of spins or orbitals brings, so the crystal may be unstable against one.", "The hull is built from a list of measured and predicted phases of these elements, in the same method. Most of those were relaxed by a learned potential and then loosely by DFT, which in a few left the potential's cell as it was.", "Its gap is called direct or indirect in the zone of the magnetic cell, which is twice as large as the crystal's primitive cell and folds its bands.", "Where the moments lie on non-metals, the gap in r²SCAN+rVV10 can be far narrower than a hybrid functional's.", "r²SCAN+rVV10 can choose the wrong magnetic order, or give one to a crystal that really has none."], "caution": "Some of these results are doubtful; see the notes after them.", "values": {"formation_energy_eV_per_atom": -0.079, "energy_above_hull_meV_per_atom": 0, "cohesive_energy_eV_per_atom": 2.93, "band_gap_eV": 2.61, "gap_is_direct": false, "least_direct_gap_eV": 2.66, "density_g_per_cm3": 1.78, "volume_Å3_per_atom": 14.89, "magnetic_order": "antiferromagnetic", "kind_of_order_is_decided_in_this_method": true, "net_moment_μB_per_formula_unit": 0.0, "dimensions_of_bonding": 0, "is_polar": false, "nearest_neighbours_Å": {"O–O": 1.2}, "neighbours": {"O": "1 O at 1.20 Å"}}, "measured": ["Measured on O (solid): cohesive energy 2.6 eV per atom.", "Measured on O (solid): cohesive energy 2.6 eV per atom (0 K).", "Measured on O2 (solid): density 1.36 g/cm³.", "Measured on O2 (solid): density 1.542 g/cm³ (4.2 K).", "Measured on O2 (γ, Pm-3n): density 1.34 g/cm³ (crystallographic)."], "structure": {"cell": {"a": 4.602, "c": 2.813}, "sites": [["O", "4f", 0.0925, 0.0925, 0]], "relaxed_in": "r²SCAN+rVV10", "before_relaxation": {"source": "a calculated one from the Materials Project", "space_group": "P4_12_12", "cell": {"a": 4.044, "c": 8.783}, "sites": [["O", "8b", 0.0559, 0.136, 0.2193]]}}, "notes_on_the_results": {"notes": ["The crystal's relaxation began in space group P4_12_12 with 8 atoms in the primitive cell, and ended within 0.03 Å of the higher symmetry of space group P4_2/mnm.", "The strongest bonds, judged by their lengths, form separate O₂ groups, and the shortest contact between those is O–O at 2.81 Å.", "Started from a learned potential's guess instead, DFT relaxes the crystal into another form, which isn't clearly lower.", "The formation energy is relative to O₂ molecules.", "Another structure of this formula, one from the Materials Project in space group C2/m, lies 10 meV per atom above the crystal.", "In its magnetic order, a distortion shifts atoms by up to 0.08 Å, which is averaged out in the structure that is given."]}, "run_times": {"relaxation_and_ground_state": ["r²SCAN+rVV10 single point, 30 runs: from 4 s (8 atoms, 50 k-points, light settings) to 15 s (8 atoms, 243 k-points, spin-polarised, light settings) on 4 vCPUs, summing to 4.3 min.", "r²SCAN+rVV10 single point, 5 runs (16 atoms, spin-polarised, light settings): from 3 s (32 k-points) to 8 s (128 k-points) on 16 vCPUs, summing to 24 s.", "r²SCAN+rVV10 relaxation, 14 runs (spin-polarised): from 5 s (8 atoms, 320 k-points, 2 steps) to 42 s (8 atoms, 288 k-points, 11 steps) on 16 vCPUs, summing to 2.7 min.", "r²SCAN+rVV10 relaxation, 7 runs (8 atoms, spin-polarised): from 9 s (72 k-points, 2 steps) to 27 s (72 k-points, 10 steps) on 4 vCPUs, summing to 1.8 min.", "r²SCAN+rVV10 single point with band energies (8 atoms, 320 k-points, bands at 79 k-points, spin-polarised): 10 s on 16 vCPUs (Intel Xeon).", "r²SCAN+rVV10 single point with band energies (8 atoms, 320 k-points, bands at 34 k-points, spin-polarised): 15 s on 4 vCPUs (Intel Xeon).", "Together these used 77 vCPU-minutes."]}}